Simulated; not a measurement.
{"material": "amorphous C₅₀N₂₅Si₂₅ at 3.194 g/cm³", "family": "covalent amorphous films", "design": {"base": "C", "second": "Si", "second_percent": 25, "third": "N", "third_percent": 25, "fourth": null, "fourth_percent": 0, "packing": 103}, "nominal_atomic_percent": {"C": 50.0, "N": 25.0, "Si": 25.0}, "method": "One cell of this glass, which learned potentials quenched from the melt and DFT then relaxed. One cell's values scatter about the glass's. Springs hindered gas molecules from forming while it was hot, and where there is Si they also hinder any O from bonding to C or H. The density is an input. So fast a quench leaves far more dangling bonds than a real film has, and the composition may really crystallise or unmix. VASP then calculated the cells in r²SCAN+rVV10 at one k-point, without spin. A cell counts as relaxed if no force is over 0.15 eV/Å. A learned potential proposes how the ions follow a strain or a field, and directions in which it slides are pinned. That can leave one cell's modulus a fifth too high. The moduli are Voigt's averages, an upper bound. Neighbours are counted within 0.4 Å of the sum of their covalent radii but not across four-membered rings, and their means are over the atoms other than hydrogen. The mean bond length averages each kind of bond's median, and leaves out bonds to hydrogen. The formation energy is from the elements' crystals and molecules, whose runs had their own cutoff and k-meshes, with no correction. The electrons' responses are plain r²SCAN's. The spectrum is of independent electrons on a finer mesh, with the empty bands raised by HSE06's shift. The index is at 633 nm, from ε∞ in a finite field, with that spectrum's dispersion. A defect's absorption can pull a cell's index below √ε∞.", "check_against_measurements": {"summary": "Against measurements on deposited films, at their measured densities, this method's mean error, and its root-mean-square error in a change, were: Young's modulus 15% high and 31% (9 cases, and 4 with no value); index 31% high and 76% (10 cases, and 7 with no value); dielectric constant κ 4% low and 23% (13 cases, and 1 with no value). Over amorphous materials of all sorts, they were 1% high and 2% for 50 bond lengths, and 1% high and 13% for 53 coordination numbers. The index did no better than predicting no change. No formation energy or thermal conductivity was compared.", "properties": {"Young's modulus": {"bar": "missed, with an error in a change of 31%, against a bar of 22% and 143% for predicting no change", "least_change_taken_as_resolved": "37%"}, "dielectric constant κ": {"bar": "missed, with an error in a change of 23%, against a bar of 15% and 40% for predicting no change", "least_change_taken_as_resolved": "27%"}, "mean bond length": {"bar": "missed, with an error in a change of 2.7% among films, against a bar of 2% and 22% for predicting no change", "least_change_taken_as_resolved": "4%"}, "mean coordination number": {"bar": "missed, with an error in a change of 13% (15% among films), against a bar of 10% and 69% for predicting no change", "least_change_taken_as_resolved": "17%"}}, "failed": {"refractive index": "an error in a change of 76%, against a bar of 3.5% and 18% for predicting no change"}}, "caution": "Some of these results are doubtful; see the notes after them.", "atoms_in_the_cell": {"C": 48, "N": 24, "Si": 24}, "density_g_per_cm3": 3.194, "youngs_modulus_gpa": 360.43, "mean_coordination": 3.5, "mean_bond_length_angstrom": 1.645, "formation_energy_ev_per_atom": -0.08, "pressure_gpa": 11.98, "bulk_modulus_gpa": 253.194, "shear_modulus_gpa": 142.717, "hse06_gap_between_levels_at_gamma_ev": 0.597, "failures": ["It gave no response to a field. Its ε∞ was very uneven or far too large, as a level in the gap can make it, and is left out."], "structure_from_the_learned_potential": {"cubic_cell_side_angstrom": 9.379, "positions_angstrom": {"C": [[1.555, 7.256, 0.548], [8.208, 2.457, 0.781], [8.977, 8.635, 0.616], [1.299, 0.396, 3.37], [0.77, 2.639, 8.661], [4.453, 5.368, 1.144], [0.357, 1.484, 3.821], [8.71, 6.254, 2.389], [1.839, 4.764, 1.832], [9.029, 5.788, 4.742], [1.299, 9.167, 2.157], [8.406, 8.043, 4.222], [6.85, 4.927, 4.39], [5.396, 4.65, 1.853], [0.133, 7.202, 4.86], [5.879, 7.873, 4.358], [1.972, 7.964, 1.65], [9.308, 3.329, 0.103], [8.319, 7.49, 2.74], [7.56, 5.966, 4.85], [3.909, 7.101, 9.131], [1.601, 7.37, 4.596], [5.204, 9.052, 4.608], [0.274, 4.488, 1.07], [9.291, 5.208, 3.29], [3.997, 9.073, 3.721], [1.336, 5.454, 3.02], [6.332, 6.687, 0.444], [0.331, 0.357, 1.313], [3.022, 5.699, 1.378], [7.875, 8.257, 1.57], [2.923, 7.063, 2.395], [9.24, 1.636, 1.544], [5.176, 7.076, 3.43], [2.016, 6.529, 3.461], [0.153, 7.222, 0.203], [4.925, 6.385, 0.29], [6.714, 4.53, 1.361], [6.753, 7.899, 0.718], [0.34, 2.499, 2.64], [7.283, 5.507, 0.42], [4.068, 7.731, 3.028], [8.978, 3.89, 2.424], [2.63, 6.32, 0.049], [7.571, 3.457, 1.878], [7.16, 7.434, 4.946], [8.801, 5.88, 0.949], [7.365, 1.378, 0.113]], "N": [[4.213, 4.628, 7.602], [6.861, 3.617, 7.305], [5.559, 9.222, 7.471], [4.732, 2.281, 6.102], [4.386, 4.872, 4.97], [2.993, 1.985, 1.542], [7.383, 1.205, 5.766], [4.93, 2.448, 3.418], [3.811, 7.318, 6.483], [4.793, 2.375, 8.824], [0.108, 3.193, 6.077], [6.168, 6.319, 7.175], [5.135, 0.504, 1.263], [7.188, 3.581, 4.553], [8.813, 5.625, 7.435], [1.875, 5.323, 6.648], [2.104, 3.096, 8.457], [1.392, 8.0, 7.317], [2.008, 0.844, 5.882], [8.164, 8.448, 7.477], [2.492, 3.011, 4.257], [7.105, 1.006, 3.12], [0.458, 1.338, 8.139], [3.043, 0.39, 8.418]], "Si": [[4.685, 5.812, 6.453], [2.184, 6.948, 6.236], [2.343, 9.106, 4.587], [3.199, 1.944, 9.213], [1.258, 2.239, 5.183], [6.797, 0.284, 1.624], [6.624, 2.614, 3.235], [6.778, 7.863, 6.785], [4.02, 8.396, 7.9], [8.48, 0.321, 8.595], [4.187, 1.173, 2.486], [8.213, 0.534, 4.309], [5.324, 5.309, 3.561], [9.318, 7.228, 7.779], [7.769, 2.871, 6.014], [1.67, 0.318, 7.44], [4.112, 3.169, 4.759], [5.161, 3.251, 7.457], [2.103, 3.055, 2.532], [5.697, 0.988, 9.066], [0.311, 4.879, 6.184], [7.257, 5.178, 7.918], [5.654, 0.851, 5.913], [2.594, 4.777, 8.12]]}}, "structure_relaxed_by_dft": {"cubic_cell_side_angstrom": 9.379, "positions_angstrom": {"C": [[1.55, 7.251, 0.57], [8.215, 2.473, 0.787], [8.982, 8.632, 0.624], [1.271, 0.39, 3.381], [0.772, 2.643, 8.661], [4.459, 5.375, 1.146], [0.345, 1.498, 3.817], [8.676, 6.246, 2.396], [1.841, 4.768, 1.825], [9.03, 5.777, 4.739], [1.289, 9.17, 2.169], [8.384, 8.044, 4.206], [6.841, 4.933, 4.397], [5.387, 4.632, 1.855], [0.135, 7.201, 4.747], [5.878, 7.873, 4.347], [1.957, 7.964, 1.675], [9.32, 3.339, 0.106], [8.297, 7.491, 2.732], [7.557, 5.961, 4.852], [3.926, 7.097, 9.12], [1.584, 7.358, 4.604], [5.202, 9.052, 4.595], [0.293, 4.496, 1.085], [9.289, 5.202, 3.298], [3.998, 9.074, 3.721], [1.35, 5.437, 3.041], [6.352, 6.681, 0.394], [0.342, 0.38, 1.299], [3.029, 5.725, 1.403], [7.871, 8.268, 1.559], [2.913, 7.068, 2.411], [9.256, 1.654, 1.535], [5.167, 7.078, 3.423], [2.031, 6.495, 3.484], [0.149, 7.221, 0.239], [4.946, 6.388, 0.279], [6.716, 4.524, 1.374], [6.767, 7.909, 0.626], [0.35, 2.512, 2.649], [7.291, 5.501, 0.409], [4.055, 7.738, 3.035], [8.984, 3.888, 2.439], [2.639, 6.329, 0.064], [7.586, 3.46, 1.888], [7.16, 7.436, 4.94], [8.796, 5.879, 0.955], [7.372, 1.402, 0.1]], "N": [[4.218, 4.628, 7.606], [6.855, 3.615, 7.298], [5.568, 9.215, 7.447], [4.721, 2.282, 6.104], [4.359, 4.882, 4.973], [3.003, 1.974, 1.542], [7.378, 1.212, 5.766], [4.925, 2.447, 3.432], [3.805, 7.325, 6.483], [4.784, 2.353, 8.815], [0.108, 3.193, 6.083], [6.164, 6.316, 7.16], [5.155, 0.506, 1.274], [7.201, 3.579, 4.554], [8.802, 5.65, 7.418], [1.883, 5.314, 6.672], [2.113, 3.082, 8.447], [1.363, 7.991, 7.31], [1.986, 0.826, 5.881], [8.175, 8.46, 7.453], [2.494, 2.992, 4.254], [7.094, 1.02, 3.127], [0.467, 1.34, 8.146], [3.047, 0.369, 8.411]], "Si": [[4.682, 5.81, 6.448], [2.185, 6.938, 6.252], [2.333, 9.094, 4.588], [3.196, 1.921, 9.212], [1.25, 2.237, 5.182], [6.824, 0.295, 1.624], [6.62, 2.63, 3.237], [6.782, 7.859, 6.785], [4.033, 8.389, 7.897], [8.476, 0.316, 8.601], [4.203, 1.174, 2.487], [8.201, 0.545, 4.307], [5.314, 5.304, 3.558], [9.305, 7.229, 7.833], [7.768, 2.875, 6.01], [1.665, 0.309, 7.443], [4.106, 3.177, 4.762], [5.157, 3.249, 7.465], [2.104, 3.047, 2.525], [5.715, 0.984, 9.07], [0.323, 4.878, 6.196], [7.255, 5.176, 7.921], [5.654, 0.862, 5.898], [2.606, 4.772, 8.152]]}}, "notes_on_the_results": {"known_limit": "A later test found that the cells of amorphous C₅₀N₂₅Si₂₅ at 3.194 g/cm³ (a packing of 103) have partly unmixed. On average, C is 76% of the atoms in a cell's richer half and 19% in the other, where a random mix would give about 58% and 42%. The means over the cells may therefore depend on their size, and needn't be a uniform film's. "}, "run_times": ["melt and quenches on learned NEPs in LAMMPS, and an anneal on PET-MAD-S 1.6, 6 runs (96 atoms): 2,769 to 3,360 s each on 4 vCPUs (Intel Xeon).", "r²SCAN+rVV10 relaxation in VASP, 5 runs (96 atoms): 214 to 599 s each on 16 vCPUs (AMD EPYC, Intel Xeon).", "r²SCAN response to a field in VASP (96 atoms): 1,631 s on 16 vCPUs (AMD EPYC).", "r²SCAN+rVV10 force constants in VASP (96 atoms): 420 s on 16 vCPUs (AMD EPYC).", "r²SCAN+rVV10 elastic constants in VASP, 5 runs (96 atoms): 344 to 931 s each on 16 vCPUs (AMD EPYC, Intel Xeon).", "HSE06 levels in VASP, 3 runs (96 atoms): 81 to 379 s each on 16 vCPUs (AMD EPYC, Intel Xeon).", "r²SCAN optical spectrum in VASP, 3 runs (96 atoms): 154 to 528 s each on 16 vCPUs (AMD EPYC, Intel Xeon).", "r²SCAN response to a field in VASP, with no result, 2 runs: 41 to 1,516 s each on 16 vCPUs (AMD EPYC, Intel Xeon)."]}